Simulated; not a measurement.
{"material": "amorphous Si₉₄Sr₆ oxynitride with 67% N", "nominal_atomic_percent": {"N": 39.69, "O": 19.55, "Si": 38.32, "Sr": 2.45}, "how_its_cells_were_made": "The learned potential PET-MAD-S 1.6 cooled 6 melts of about 101 atoms (starting temperature 3700 to 4300 K) at 82 to 95 K/ps, with its pressure corrected to DFT's, to 45% of their starting temperature, and then to 300 K in a few ps. VASP, in r²SCAN+rVV10 without spin, then relaxed each glass's atoms and volume at 0 K. Springs kept the hot anions from pairing. So fast a quench leaves more disorder than a real glass has, and the composition may really crystallise or unmix.", "cells": 6, "density": {"method": "The volume that VASP's r²SCAN+rVV10 gave after the learned potential's quench.", "known_error": "It was 4% from the measured density (root mean square) in 45 oxide glasses and dense films.", "g_per_cm3": 2.92}, "thermal_conductivity": {"method": "Calculated by the harmonic theory of Allen and Feldman, in r²SCAN+rVV10 without spin, by our plane-wave PAW DFT code. That relaxed each cell's atoms again at its volume, to 0.003 eV/Å, and found its force constants by perturbation theory, at 500 eV and Γ. They were interpolated to 4×4×4 wavevectors, with the long-ranged forces of the Born charges. A mode's diffusivity sums its couplings to the others by the heat flux, and we gave that sum's delta function a Gaussian's standard deviation of 1.7 to 1.8 meV, which is four spacings of the lower half of the modes. The modes have Bose–Einstein statistics, and the structure is frozen at every temperature. Anharmonicity, the long free paths of sound waves, any electrons' heat and a film's interfaces are left out.", "known_error": "It usually reads low, and it failed its check on films. For about 55 bulk oxide glasses at room temperature, it gave a median 0.8 of the measured value, and 0.65 to 1.1 for eight in ten. About a quarter of those were measured as diffusivities, which we multiplied by our own heat capacities. For 19 oxide and nitride films the median was 0.8 too, but that range was 0.5 to 1.6, and it predicted the changes between one laboratory's films no better than assuming none. In–Zn and In–Ga–Zn oxides read 0.45 to 0.75, and no oxide of Hf or Zr could be checked. Other temperatures are nearly unchecked, and the cold values can be much lower still, as Si₃N₄'s was at 100 K.", "numerical_tests": "In tests on three to fourteen oxide cells each, other k-points, a higher cutoff or HSE06 moved the value at 300 K by under 2%. Twice the atoms moved Al₂O₃'s by 2%, and SiO₂'s by −1 ± 8%. VASP's force constants, with our own sum, agreed within 3% in two cells.", "at_300_k_w_per_m_k": 1.1, "its_standard_error_over_the_cells": 0.03, "by_cell_at_300_k_w_per_m_k": {"1": 1.1, "2": 1.17, "3": 1.15, "4": 1.13, "5": 0.981, "6": 1.08}, "thermal_diffusivity_at_300_k_mm2_per_s": 0.569, "by_temperature_w_per_m_k": {"100 K": 0.421, "150 K": 0.667, "200 K": 0.854, "250 K": 0.994, "300 K": 1.1, "400 K": 1.25, "500 K": 1.34, "600 K": 1.39}}, "minimum_thermal_conductivity": {"method": "Cahill and Pohl's formula, for comparison, with the speeds of sound from Voigt's averages of VASP's r²SCAN+rVV10 elastic constants. For those a learned potential proposed how the ions follow a strain.", "known_error": "For about 75 oxides and nitrides, the value at 300 K was a median 1.0 times the measured one, and 0.7 to 1.6 for eight in ten. Such cells' Young's moduli average about a fifth under the measured ones, so the speeds are probably a tenth low.", "longitudinal_and_transverse_speeds_km_per_s": [8.21, 4.76], "at_300_k_w_per_m_k": 1.4, "at_high_temperature_w_per_m_k": 1.9}, "thermodynamics": {"method": "Our harmonic sums over the same r²SCAN+rVV10 modes of our DFT code, at constant volume.", "known_error": "They weren't checked against measurements. They leave out anharmonicity, expansion, the glass transition and the configurational entropy.", "heat_capacity_j_per_g_k": {"100 K": 0.188, "150 K": 0.329, "200 K": 0.457, "250 K": 0.569, "300 K": 0.663, "400 K": 0.806, "500 K": 0.902, "600 K": 0.966}, "vibrational_entropy_at_300_k_j_per_k_and_mole_of_atoms": 11.7, "zero_point_energy_mev_per_atom": 107.0}, "vibrations": {"method": "Our sums over the same harmonic r²SCAN+rVV10 modes and Allen–Feldman diffusivities of our DFT code, with the cells pooled. A participation ratio is 1 where all atoms share a mode's energy equally.", "known_error": "They weren't checked against measurements. In four cells of various glasses, VASP's wavenumbers agreed within about 5 cm⁻¹ (root mean square). So small a cell describes the lowest band poorly, and overstates a localised mode's participation ratio.", "columns": ["per cent of the modes", "their mean diffusivity in mm²/s", "per cent of the conductivity at 300 K", "their mean participation ratio at Γ", "per cent of the infrared intensity at Γ, by the Born charges of every cell"], "by_wavenumber_per_cm": {"0 to 100": [2.8, 0.983, 8.4, 0.07, 0.3], "100 to 200": [8.9, 0.805, 21.0, 0.4, 0.6], "200 to 300": [11.6, 0.716, 22.6, 0.49, 1.2], "300 to 400": [13.1, 0.622, 19.9, 0.49, 3.0], "400 to 500": [11.8, 0.504, 12.7, 0.47, 6.6], "500 to 600": [7.7, 0.398, 5.5, 0.43, 5.1], "600 to 700": [7.6, 0.328, 3.6, 0.35, 6.8], "700 to 800": [8.1, 0.217, 2.0, 0.29, 11.4], "800 to 900": [8.6, 0.223, 1.7, 0.26, 24.0], "900 to 1000": [7.6, 0.232, 1.2, 0.21, 18.9], "1000 to 1100": [6.6, 0.249, 0.9, 0.19, 14.0], "1100 to 1200": [4.2, 0.23, 0.4, 0.12, 6.0], "1200 to 1300": [1.1, 0.112, 0.0, 0.05, 1.5], "1300 to 1400": [0.2, 0.036, 0.0, 0.02, 0.4]}}, "dielectric_response": {"method": "Perturbation theory in r²SCAN+rVV10 by our DFT code, on a shifted 2×2×2 mesh, with the ions' part from the harmonic modes at Γ. One soft mode can dominate that part in a cell, so these are medians over every cell.", "known_error": "These weren't themselves checked against measurements. In 356 oxide cells both constants were a median 2% above those of a method in VASP, whose static constant erred by about 25% against measured oxides. That one was 1.6 to 1.8 times too high for five of nine films with much La or Zr, and only 0.4 to 0.6 of the four highest measured constants, those of Nb₂O₅, SrTa₂O₆, LaLuO₃ and a bismuth borate.", "electronic_dielectric_constant": 3.45, "static_dielectric_constant": 7.81, "mean_born_charges_e": {"N": -2.29, "O": -1.92, "Si": 3.2, "Sr": 2.53}}, "run_times": ["r²SCAN+rVV10 relaxation, perturbation theory with a field and Allen–Feldman sums in our DFT code, 6 runs (100 to 101 atoms): 344 to 423 s each on 16 vCPUs (AMD EPYC, Intel Xeon)."]}